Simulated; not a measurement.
{"formula": "BaMgAg3", "space_group": "P6_3/mmc", "property": "orbital make-up of the electronic states", "method": {"name": "r²SCAN, with Löwdin's projections of the states", "program": "our DFT code", "known_error": "In our tests on 61 crystals, our DFT code and VASP agreed within 0.05 eV on a centre and 1 point on a share nine times in ten, but another choice of orbitals often changes a share by 10 to 60% of itself, and typically moves a centre by 0.1 eV, or by 0.3 for an early metal's d and 0.7 for a metal's p."}, "notes": ["Our DFT code projects the states on free atoms' orbitals, made orthogonal by Löwdin's method, and our own script averages over energy, so counts and shares are approximate.", "A shell's centre is the mean energy of the middle 80% of its filled states, over all its element's atoms, and its marks are the means around their 10% and 90% points. Its count includes its share of the bonds, so a formally empty shell has one too.", "Energies are from the Fermi level, and states are counted down to −12 eV, or −17 for Ba 5p. A shell may have gaps between its marks, so its centre is a mean and needn't be a level. Weight in a distant band can pull a mark far out, and the centre too.", "Densities of states are of both spins, and are converged to about 5%, except beside narrow peaks and in dips. Those at the Fermi level are averaged over about 0.1 eV, so beside a steep edge they take in its tail.", "The empty d shell of Ba is projected on for the shares, and not for the counts.", "The d shell of Ba is wide enough to take in part of the neighbours' states, so its weight at the Fermi level can be too high.", "These states are calculated without spin–orbit coupling, which would split Ba 5p."], "caution": "Some of these results are doubtful; see the notes after them.", "structure": {"cell": {"a": 6.923, "c": 6.21}, "sites": [["Ba", "2c", "1/3", "2/3", 0.25], ["Mg", "2a", 0, 0, 0], ["Ag", "6h", 0.8022, 0.6044, 0.25]], "relaxed_in": "r²SCAN", "starting_structure": "a calculated one from the Alexandria database"}, "values": {"filled_shells": {"Ba 5p": {"electrons_per_atom": 6.0, "centre_eV": -13.98, "lower_mark_eV": -14.0, "upper_mark_eV": -13.9}, "Ag 4d": {"electrons_per_atom": 9.9, "centre_eV": -4.89, "lower_mark_eV": -5.6, "upper_mark_eV": -4.3}}, "states_at_the_fermi_level_per_eV_per_atom": 0.44, "mean_states_per_eV_per_atom_in_ranges_from_the_fermi_level": {"−1.5 to 0 eV": 0.32, "−0.3 to 0 eV": 0.42, "0 to 0.3 eV": 0.35, "0 to 1.5 eV": 0.5}, "shares_at_the_fermi_level_percent": {"Ba 5d": 30, "Ag 4d": 3, "the rest": 66}, "states_at_the_fermi_level_per_eV_per_atom_of_its_element": {"Ba 5d": 0.66, "Ag 4d": 0.025}}, "ground_state": {"method": "r²SCAN", "program": "our DFT code", "energy_above_hull_meV_per_atom": 103, "magnetic_order": "none"}, "notes_on_the_results": {"notes": ["Within 1.5 eV of the Fermi level the density of states, per eV and atom and averaged over about 0.1 eV, is highest (0.76) at +0.75 eV. It stays above half of that from +0.48 to +1.38 eV. Within 1.5 eV of the Fermi level it is lowest (0.21) at −1.10 eV.", "The rest of the states lies in shells that aren't named, such as most elements' outer s, or in no orbital, as between the atoms. At the Fermi level it is so large that the named shells are a poor description. Most metals' empty p shells aren't projected on, so their neighbours' counts and shares take in part of that weight."]}, "run_times": {"this_property": ["Our DFT code, r²SCAN single point with density of states, 2 runs (10 atoms, 6×6×6 k-mesh, 11×11×11 k-mesh for the density of states): 21 to 27 s each on 16 vCPUs (Intel Xeon).", "Of these, the runs added for the analysis of the shells (methods run: r²SCAN) used 7.2 vCPU-minutes.", "Of these, the runs added for the analysis of the Fermi level (methods run: r²SCAN) used 5.6 vCPU-minutes.", "A calculation may also rest on runs that weren't added for it."]}}